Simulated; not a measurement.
{"series": "O K edges: oxygen vacancies in amorphous In–Ga oxide (In:Ga = 2:1)", "what_changes": "the site", "about": "These values are gathered from the members' own records, and the series may have further members that aren't given here. A pair of members is compared in the methods that have both. The methods disagree on it if two put it in opposite orders, each by more than any stated margin, and it's otherwise too close to tell if one is within that margin. Signs are counted likewise. A percentage is null where the mean size is within the margin. Agreement between methods doesn't show that they're right.", "quantities": [{"quantity": "the edge of the most changed O within 4 Å at charge +2, in eV", "methods_and_checks": ["Plane-wave PAW DFT in VASP 6.6.1, with the potentials In_d, Ga_d_GW, Zn, O and H, at 450 eV, in a periodic amorphous cell of about 72 metal atoms, made self-consistent at the one k-point (¼, ¼, ¼). Each run begins with a rough one in PBEsol, which in a charged cell gives a BRMIX warning, as it starts from neutral atoms. Every run is a single point at a structure that r²SCAN relaxed in our DFT code, in a cell that a learned potential had quenched. A defect's structure is a minimum from a search about one site. It needn't be the lowest there, nor its charge the stable one. Its O are matched to the perfect film's by the least movement, which also names any vacant site, and a distance from the defect is from the nearest of that site and its H. The O K edge is the absorption of X-rays by one O's 1s electron, in the dipole approximation, as the mean of three polarisations. The cell is made self-consistent, without spin, with a whole 1s electron or half of one taken from that O and from the cell, in the meta-GGA r²SCAN or LAK. With that density held, the empty levels are found at four special k-points. A line's energy is its level, plus the cost in total energy of the whole hole in the same functional, plus one constant for each method, which puts crystalline ZnO's highest peak at 537.6 eV, the median of seven published spectra, which span 1.1 eV. Lines are Gaussians, 1 eV wide at half height, and there are no vibrations or excitations of a second electron. Everything is for 528 to 548 eV. The edge is where the cross-section first reaches 0.25 Mb, the mean energy is weighted by it, and a peak is a maximum that stands out by 3% of the highest. An initial-state shift is the depth of r²SCAN's 1s level with no hole, less the mean in the perfect cell. For that, the levels of the half of the atoms that lie furthest from the defect are aligned with the perfect cell's. The O is the hydroxyl's, or at a vacancy the one within 4 Å whose level the vacancy changes most, up or down. It's compared with the O at the same site of the perfect film. A film's spectrum would be the mean over all its O. The initial-state shifts aren't corrected for the charged defect's periodic images or background. In, Ga and Zn count as bonded to O within 2.65, 2.35 and 2.5 Å, and to H within 2.45, 2.2 and 2.25, and H to O within 1.3. At three sites in r²SCAN with a whole hole, a 3×3×3 mesh in place of the four k-points changed the cross-section by 1% on average, and moved the edge and peaks by at most 0.1 eV, though a faint peak can come or go. No larger cell was tried, and no second code has repeated a spectrum. Six measured peaks of crystalline β-Ga₂O₃, In₂O₃ and Mg(OH)₂ were compared with our nearest ones. On the scale that we had fixed beforehand, from the highest peaks of ZnO and MgO, r²SCAN's with a whole hole were 1.0 eV off on average, or 30% of the peaks' spacing, which misses our bar of 15%. That matched different peaks of MgO, so after seeing the spectra we set the scale here on ZnO alone. On it the miss is 0.5 eV (15%) with a whole hole in either functional, which is no fresh test. Half a hole does as well on the oxides, but gives no separate first peak in the hydroxide. The heights weren't checked, and we found no measured spectrum of a film like these or of a defect."], "members": [{"note": "Its form leaves a lasting rearrangement of the film. Its form relaxes to another structure in HSE06.", "r²SCAN, half a hole": 531.33, "LAK, whole hole": 531.24}, {"note": "Its form leaves a lasting rearrangement of the film.", "r²SCAN, whole hole": 532.24, "LAK, whole hole": 532.18}, {"member": "cell 1, site 159, O 105 (In2Ga2)", "r²SCAN, whole hole": 532.57, "LAK, whole hole": 532.51}, {"r²SCAN, whole hole": 532.46, "r²SCAN, half a hole": 532.58}, {"r²SCAN, whole hole": 531.88}, {"member": "cell 2, site 104, O 89 (In2Ga2)", "r²SCAN, whole hole": 532.25}, {"r²SCAN, whole hole": 531.32, "r²SCAN, half a hole": 531.14, "LAK, whole hole": 531.15}, {"member": "cell 2, site 149, O 84 (In2Ga)", "r²SCAN, half a hole": 531.43, "LAK, whole hole": 531.51}, {"note": "Its form lies over another that a wider search found at its site.", "r²SCAN, half a hole": 531.0}, {"note": "Its form lies over another that a wider search found at its site.", "r²SCAN, whole hole": 531.33, "r²SCAN, half a hole": 531.16, "LAK, whole hole": 531.28}, {"member": "cell 3, site 124, O 167 (In3Ga)", "LAK, whole hole": 531.52}, {"r²SCAN, whole hole": 530.87, "r²SCAN, half a hole": 530.73, "LAK, whole hole": 530.78}, {"member": "cell 3, site 81, O 73 (InGa2)", "note": "Its form lies over another that a wider search found at its site. Its form relaxes to another structure in HSE06.", "r²SCAN, whole hole": 532.31, "r²SCAN, half a hole": 532.54, "LAK, whole hole": 532.18}, {"member": "cell 3, site 81, from a later search, O 104 (In3Ga)", "note": "Its form leaves a lasting rearrangement of the film.", "r²SCAN, whole hole": 532.06, "r²SCAN, half a hole": 531.94, "LAK, whole hole": 531.99}, {"note": "Its form leaves a lasting rearrangement of the film.", "r²SCAN, whole hole": 532.13, "r²SCAN, half a hole": 532.18, "LAK, whole hole": 532.06}, {"member": "cell 4, site 80, O 107 (In3Ga)", "r²SCAN, whole hole": 530.73, "r²SCAN, half a hole": 530.58, "LAK, whole hole": 530.6}, {"member": "cell 4, site 85, O 89 (In2Ga)", "r²SCAN, whole hole": 530.91, "r²SCAN, half a hole": 530.87, "LAK, whole hole": 530.79}, {"member": "cell 4, site 86, O 79 (In2Ga2)", "note": "Its form lies over another that a wider search found at its site.", "r²SCAN, half a hole": 531.8, "LAK, whole hole": 531.91}, {"member": "cell 5, site 131, O 84 (In4)", "note": "Its form lies over another that a wider search found at its site.", "r²SCAN, whole hole": 531.35, "r²SCAN, half a hole": 531.21, "LAK, whole hole": 531.28}, {"note": "Its form leaves a lasting rearrangement of the film."}, {"note": "Its form lies over another that a wider search found at its site."}, {"note": "Its form lies over another that a wider search found at its site."}, {"member": "cell 6, site 120, O 119 (In3)", "r²SCAN, half a hole": 530.81}, {"note": "Its form leaves a lasting rearrangement of the film."}, {"note": "Its form leaves a lasting rearrangement of the film. Its form lies over another that a wider search found at its site.", "r²SCAN, whole hole": 531.56, "r²SCAN, half a hole": 531.32}, {"member": "cell 7, site 147, O 84 (In2Ga)", "note": "Its form leaves a lasting rearrangement of the film. Its form lies over another that a wider search found at its site.", "r²SCAN, half a hole": 531.6, "LAK, whole hole": 531.63}, {"member": "cell 7, site 147, from a later search, O 156 (In2Ga2)", "r²SCAN, whole hole": 532.33, "r²SCAN, half a hole": 532.21, "LAK, whole hole": 532.3}, {"member": "cell 7, site 161, O 171 (In3)", "r²SCAN, whole hole": 531.33}, {"note": "Its form leaves a lasting rearrangement of the film."}, {"member": "cell 8, site 142, O 82 (In2Ga)", "note": "Its form leaves a lasting rearrangement of the film.", "r²SCAN, whole hole": 531.51, "r²SCAN, half a hole": 531.38}, {"note": "Its form leaves a lasting rearrangement of the film.", "r²SCAN, whole hole": 531.91, "r²SCAN, half a hole": 531.83}, {"member": "cell 8, site 99, O 122 (In3Ga)", "note": "Its form leaves a lasting rearrangement of the film."}]}, {"quantity": "the mean energy of the most changed O within 4 Å at charge +2, in eV", "methods_and_checks": ["Plane-wave PAW DFT in VASP 6.6.1, with the potentials In_d, Ga_d_GW, Zn, O and H, at 450 eV, in a periodic amorphous cell of about 72 metal atoms, made self-consistent at the one k-point (¼, ¼, ¼). Each run begins with a rough one in PBEsol, which in a charged cell gives a BRMIX warning, as it starts from neutral atoms. Every run is a single point at a structure that r²SCAN relaxed in our DFT code, in a cell that a learned potential had quenched. A defect's structure is a minimum from a search about one site. It needn't be the lowest there, nor its charge the stable one. Its O are matched to the perfect film's by the least movement, which also names any vacant site, and a distance from the defect is from the nearest of that site and its H. The O K edge is the absorption of X-rays by one O's 1s electron, in the dipole approximation, as the mean of three polarisations. The cell is made self-consistent, without spin, with a whole 1s electron or half of one taken from that O and from the cell, in the meta-GGA r²SCAN or LAK. With that density held, the empty levels are found at four special k-points. A line's energy is its level, plus the cost in total energy of the whole hole in the same functional, plus one constant for each method, which puts crystalline ZnO's highest peak at 537.6 eV, the median of seven published spectra, which span 1.1 eV. Lines are Gaussians, 1 eV wide at half height, and there are no vibrations or excitations of a second electron. Everything is for 528 to 548 eV. The edge is where the cross-section first reaches 0.25 Mb, the mean energy is weighted by it, and a peak is a maximum that stands out by 3% of the highest. An initial-state shift is the depth of r²SCAN's 1s level with no hole, less the mean in the perfect cell. For that, the levels of the half of the atoms that lie furthest from the defect are aligned with the perfect cell's. The O is the hydroxyl's, or at a vacancy the one within 4 Å whose level the vacancy changes most, up or down. It's compared with the O at the same site of the perfect film. A film's spectrum would be the mean over all its O. The initial-state shifts aren't corrected for the charged defect's periodic images or background. In, Ga and Zn count as bonded to O within 2.65, 2.35 and 2.5 Å, and to H within 2.45, 2.2 and 2.25, and H to O within 1.3. At three sites in r²SCAN with a whole hole, a 3×3×3 mesh in place of the four k-points changed the cross-section by 1% on average, and moved the edge and peaks by at most 0.1 eV, though a faint peak can come or go. No larger cell was tried, and no second code has repeated a spectrum. Six measured peaks of crystalline β-Ga₂O₃, In₂O₃ and Mg(OH)₂ were compared with our nearest ones. On the scale that we had fixed beforehand, from the highest peaks of ZnO and MgO, r²SCAN's with a whole hole were 1.0 eV off on average, or 30% of the peaks' spacing, which misses our bar of 15%. That matched different peaks of MgO, so after seeing the spectra we set the scale here on ZnO alone. On it the miss is 0.5 eV (15%) with a whole hole in either functional, which is no fresh test. Half a hole does as well on the oxides, but gives no separate first peak in the hydroxide. The heights weren't checked, and we found no measured spectrum of a film like these or of a defect."], "members": [{"note": "Its form leaves a lasting rearrangement of the film. Its form relaxes to another structure in HSE06.", "r²SCAN, whole hole": 538.88, "r²SCAN, half a hole": 539.0, "LAK, whole hole": 538.85}, {"note": "Its form leaves a lasting rearrangement of the film.", "r²SCAN, whole hole": 538.88, "r²SCAN, half a hole": 539.1, "LAK, whole hole": 538.88}, {"member": "cell 1, site 159, O 105 (In2Ga2)", "r²SCAN, whole hole": 538.59, "r²SCAN, half a hole": 538.81, "LAK, whole hole": 538.54}, {"r²SCAN, whole hole": 538.81, "r²SCAN, half a hole": 539.14}, {"r²SCAN, half a hole": 538.69, "LAK, whole hole": 538.4}, {"member": "cell 2, site 104, O 89 (In2Ga2)", "r²SCAN, half a hole": 539.1, "LAK, whole hole": 538.78}, {"r²SCAN, whole hole": 538.57, "r²SCAN, half a hole": 538.77, "LAK, whole hole": 538.54}, {"member": "cell 2, site 149, O 84 (In2Ga)", "r²SCAN, whole hole": 538.4, "r²SCAN, half a hole": 538.45}, {"note": "Its form lies over another that a wider search found at its site.", "r²SCAN, whole hole": 538.41, "r²SCAN, half a hole": 538.61, "LAK, whole hole": 538.37}, {"note": "Its form lies over another that a wider search found at its site.", "r²SCAN, whole hole": 538.07, "r²SCAN, half a hole": 538.17, "LAK, whole hole": 538.04}, {"member": "cell 3, site 124, O 167 (In3Ga)", "r²SCAN, whole hole": 538.62, "r²SCAN, half a hole": 538.87, "LAK, whole hole": 538.63}, {"r²SCAN, whole hole": 538.67, "r²SCAN, half a hole": 538.72, "LAK, whole hole": 538.64}, {"member": "cell 3, site 81, O 73 (InGa2)", "note": "Its form lies over another that a wider search found at its site. Its form relaxes to another structure in HSE06.", "r²SCAN, whole hole": 538.93, "r²SCAN, half a hole": 539.22, "LAK, whole hole": 538.87}, {"member": "cell 3, site 81, from a later search, O 104 (In3Ga)", "note": "Its form leaves a lasting rearrangement of the film.", "r²SCAN, whole hole": 538.5, "r²SCAN, half a hole": 538.71}, {"note": "Its form leaves a lasting rearrangement of the film.", "r²SCAN, whole hole": 538.76, "r²SCAN, half a hole": 539.06, "LAK, whole hole": 538.71}, {"member": "cell 4, site 80, O 107 (In3Ga)", "r²SCAN, whole hole": 538.04, "r²SCAN, half a hole": 538.13, "LAK, whole hole": 538.02}, {"member": "cell 4, site 85, O 89 (In2Ga)", "r²SCAN, whole hole": 538.24, "r²SCAN, half a hole": 538.37}, {"member": "cell 4, site 86, O 79 (In2Ga2)", "note": "Its form lies over another that a wider search found at its site.", "r²SCAN, half a hole": 539.07}, {"member": "cell 5, site 131, O 84 (In4)", "note": "Its form lies over another that a wider search found at its site.", "r²SCAN, whole hole": 537.92, "r²SCAN, half a hole": 537.95, "LAK, whole hole": 537.91}, {"note": "Its form leaves a lasting rearrangement of the film."}, {"note": "Its form lies over another that a wider search found at its site."}, {"note": "Its form lies over another that a wider search found at its site."}, {"member": "cell 6, site 120, O 119 (In3)", "r²SCAN, whole hole": 538.04, "r²SCAN, half a hole": 538.14, "LAK, whole hole": 537.98}, {"note": "Its form leaves a lasting rearrangement of the film."}, {"note": "Its form leaves a lasting rearrangement of the film. Its form lies over another that a wider search found at its site.", "r²SCAN, whole hole": 538.41}, {"member": "cell 7, site 147, O 84 (In2Ga)", "note": "Its form leaves a lasting rearrangement of the film. Its form lies over another that a wider search found at its site.", "r²SCAN, whole hole": 538.55, "r²SCAN, half a hole": 538.8, "LAK, whole hole": 538.51}, {"member": "cell 7, site 147, from a later search, O 156 (In2Ga2)", "r²SCAN, half a hole": 538.63, "LAK, whole hole": 538.37}, {"member": "cell 7, site 161, O 171 (In3)", "r²SCAN, whole hole": 538.2, "r²SCAN, half a hole": 538.17, "LAK, whole hole": 538.15}, {"note": "Its form leaves a lasting rearrangement of the film."}, {"member": "cell 8, site 142, O 82 (In2Ga)", "note": "Its form leaves a lasting rearrangement of the film.", "r²SCAN, half a hole": 538.59, "LAK, whole hole": 538.4}, {"note": "Its form leaves a lasting rearrangement of the film.", "r²SCAN, whole hole": 538.36, "r²SCAN, half a hole": 538.55, "LAK, whole hole": 538.35}, {"member": "cell 8, site 99, O 122 (In3Ga)", "note": "Its form leaves a lasting rearrangement of the film.", "r²SCAN, whole hole": 538.32, "LAK, whole hole": 538.34}]}, {"quantity": "the change from the perfect film in the edge of the most changed O within 4 Å at charge +2, in eV", "methods_and_checks": ["Plane-wave PAW DFT in VASP 6.6.1, with the potentials In_d, Ga_d_GW, Zn, O and H, at 450 eV, in a periodic amorphous cell of about 72 metal atoms, made self-consistent at the one k-point (¼, ¼, ¼). Each run begins with a rough one in PBEsol, which in a charged cell gives a BRMIX warning, as it starts from neutral atoms. Every run is a single point at a structure that r²SCAN relaxed in our DFT code, in a cell that a learned potential had quenched. A defect's structure is a minimum from a search about one site. It needn't be the lowest there, nor its charge the stable one. Its O are matched to the perfect film's by the least movement, which also names any vacant site, and a distance from the defect is from the nearest of that site and its H. The O K edge is the absorption of X-rays by one O's 1s electron, in the dipole approximation, as the mean of three polarisations. The cell is made self-consistent, without spin, with a whole 1s electron or half of one taken from that O and from the cell, in the meta-GGA r²SCAN or LAK. With that density held, the empty levels are found at four special k-points. A line's energy is its level, plus the cost in total energy of the whole hole in the same functional, plus one constant for each method, which puts crystalline ZnO's highest peak at 537.6 eV, the median of seven published spectra, which span 1.1 eV. Lines are Gaussians, 1 eV wide at half height, and there are no vibrations or excitations of a second electron. Everything is for 528 to 548 eV. The edge is where the cross-section first reaches 0.25 Mb, the mean energy is weighted by it, and a peak is a maximum that stands out by 3% of the highest. An initial-state shift is the depth of r²SCAN's 1s level with no hole, less the mean in the perfect cell. For that, the levels of the half of the atoms that lie furthest from the defect are aligned with the perfect cell's. The O is the hydroxyl's, or at a vacancy the one within 4 Å whose level the vacancy changes most, up or down. It's compared with the O at the same site of the perfect film. A film's spectrum would be the mean over all its O. The initial-state shifts aren't corrected for the charged defect's periodic images or background. In, Ga and Zn count as bonded to O within 2.65, 2.35 and 2.5 Å, and to H within 2.45, 2.2 and 2.25, and H to O within 1.3. At three sites in r²SCAN with a whole hole, a 3×3×3 mesh in place of the four k-points changed the cross-section by 1% on average, and moved the edge and peaks by at most 0.1 eV, though a faint peak can come or go. No larger cell was tried, and no second code has repeated a spectrum. Six measured peaks of crystalline β-Ga₂O₃, In₂O₃ and Mg(OH)₂ were compared with our nearest ones. On the scale that we had fixed beforehand, from the highest peaks of ZnO and MgO, r²SCAN's with a whole hole were 1.0 eV off on average, or 30% of the peaks' spacing, which misses our bar of 15%. That matched different peaks of MgO, so after seeing the spectra we set the scale here on ZnO alone. On it the miss is 0.5 eV (15%) with a whole hole in either functional, which is no fresh test. Half a hole does as well on the oxides, but gives no separate first peak in the hydroxide. The heights weren't checked, and we found no measured spectrum of a film like these or of a defect."], "members": [{"note": "Its form leaves a lasting rearrangement of the film. Its form relaxes to another structure in HSE06.", "LAK, whole hole": -0.53}, {"note": "Its form leaves a lasting rearrangement of the film.", "r²SCAN, whole hole": -0.22, "r²SCAN, half a hole": -0.23, "LAK, whole hole": -0.26}, {"member": "cell 1, site 159, O 105 (In2Ga2)", "r²SCAN, whole hole": 0.55, "r²SCAN, half a hole": 0.26, "LAK, whole hole": 0.52}, {"r²SCAN, whole hole": 0.01, "r²SCAN, half a hole": 0.03, "LAK, whole hole": -0.06}, {"member": "cell 2, site 104, O 89 (In2Ga2)", "r²SCAN, half a hole": 0.44, "LAK, whole hole": 0.3}, {"r²SCAN, whole hole": -0.86, "LAK, whole hole": -1.02}, {"member": "cell 2, site 149, O 84 (In2Ga)", "LAK, whole hole": -0.22}, {"note": "Its form lies over another that a wider search found at its site.", "r²SCAN, half a hole": -0.5}, {"note": "Its form lies over another that a wider search found at its site.", "r²SCAN, whole hole": 0.03, "r²SCAN, half a hole": -0.01, "LAK, whole hole": 0.02}, {"member": "cell 3, site 124, O 167 (In3Ga)", "r²SCAN, whole hole": -0.41, "r²SCAN, half a hole": -0.41, "LAK, whole hole": -0.52}, {"r²SCAN, whole hole": -0.51, "r²SCAN, half a hole": -0.48, "LAK, whole hole": -0.59}, {"member": "cell 3, site 81, O 73 (InGa2)", "note": "Its form lies over another that a wider search found at its site. Its form relaxes to another structure in HSE06.", "r²SCAN, whole hole": 0.8, "r²SCAN, half a hole": 1.11, "LAK, whole hole": 0.69}, {"member": "cell 3, site 81, from a later search, O 104 (In3Ga)", "note": "Its form leaves a lasting rearrangement of the film.", "r²SCAN, whole hole": 0.0, "r²SCAN, half a hole": -0.05, "LAK, whole hole": -0.05}, {"note": "Its form leaves a lasting rearrangement of the film.", "r²SCAN, whole hole": 0.1, "r²SCAN, half a hole": 0.24, "LAK, whole hole": 0.06}, {"member": "cell 4, site 80, O 107 (In3Ga)", "r²SCAN, whole hole": -0.06, "r²SCAN, half a hole": -0.17, "LAK, whole hole": -0.04}, {"member": "cell 4, site 85, O 89 (In2Ga)", "r²SCAN, whole hole": -0.78, "r²SCAN, half a hole": -0.78}, {"member": "cell 4, site 86, O 79 (In2Ga2)", "note": "Its form lies over another that a wider search found at its site.", "r²SCAN, whole hole": -0.29, "r²SCAN, half a hole": -0.29}, {"member": "cell 5, site 131, O 84 (In4)", "note": "Its form lies over another that a wider search found at its site.", "r²SCAN, whole hole": 0.13, "r²SCAN, half a hole": 0.15, "LAK, whole hole": 0.1}, {"note": "Its form leaves a lasting rearrangement of the film.", "r²SCAN, half a hole": -0.2}, {"note": "Its form lies over another that a wider search found at its site.", "r²SCAN, whole hole": 0.5}, {"note": "Its form lies over another that a wider search found at its site."}, {"member": "cell 6, site 120, O 119 (In3)", "r²SCAN, whole hole": -1.03, "r²SCAN, half a hole": -1.15, "LAK, whole hole": -1.04}, {"note": "Its form leaves a lasting rearrangement of the film."}, {"r²SCAN, whole hole": -0.19, "LAK, whole hole": -0.24}, {"note": "Its form leaves a lasting rearrangement of the film. Its form lies over another that a wider search found at its site.", "r²SCAN, whole hole": 0.04, "r²SCAN, half a hole": -0.05, "LAK, whole hole": 0.03}, {"member": "cell 7, site 147, O 84 (In2Ga)", "note": "Its form leaves a lasting rearrangement of the film. Its form lies over another that a wider search found at its site.", "r²SCAN, whole hole": -0.1, "r²SCAN, half a hole": -0.18, "LAK, whole hole": -0.13}, {"member": "cell 7, site 147, from a later search, O 156 (In2Ga2)", "r²SCAN, whole hole": 0.68, "r²SCAN, half a hole": 0.64, "LAK, whole hole": 0.69}, {"member": "cell 7, site 161, O 171 (In3)", "r²SCAN, whole hole": -0.07, "r²SCAN, half a hole": -0.32, "LAK, whole hole": -0.06}, {"note": "Its form leaves a lasting rearrangement of the film.", "r²SCAN, whole hole": -0.56, "r²SCAN, half a hole": -0.53, "LAK, whole hole": -0.64}, {"member": "cell 8, site 142, O 82 (In2Ga)", "note": "Its form leaves a lasting rearrangement of the film.", "r²SCAN, whole hole": -0.4, "r²SCAN, half a hole": -0.38}, {"note": "Its form leaves a lasting rearrangement of the film.", "r²SCAN, whole hole": 0.07, "LAK, whole hole": 0.08}, {"member": "cell 8, site 99, O 122 (In3Ga)", "note": "Its form leaves a lasting rearrangement of the film.", "r²SCAN, whole hole": 0.3, "r²SCAN, half a hole": 0.15, "LAK, whole hole": 0.4}]}, {"quantity": "the change from the perfect film in the mean energy of the most changed O within 4 Å at charge +2, in eV", "methods_and_checks": ["Plane-wave PAW DFT in VASP 6.6.1, with the potentials In_d, Ga_d_GW, Zn, O and H, at 450 eV, in a periodic amorphous cell of about 72 metal atoms, made self-consistent at the one k-point (¼, ¼, ¼). Each run begins with a rough one in PBEsol, which in a charged cell gives a BRMIX warning, as it starts from neutral atoms. Every run is a single point at a structure that r²SCAN relaxed in our DFT code, in a cell that a learned potential had quenched. A defect's structure is a minimum from a search about one site. It needn't be the lowest there, nor its charge the stable one. Its O are matched to the perfect film's by the least movement, which also names any vacant site, and a distance from the defect is from the nearest of that site and its H. The O K edge is the absorption of X-rays by one O's 1s electron, in the dipole approximation, as the mean of three polarisations. The cell is made self-consistent, without spin, with a whole 1s electron or half of one taken from that O and from the cell, in the meta-GGA r²SCAN or LAK. With that density held, the empty levels are found at four special k-points. A line's energy is its level, plus the cost in total energy of the whole hole in the same functional, plus one constant for each method, which puts crystalline ZnO's highest peak at 537.6 eV, the median of seven published spectra, which span 1.1 eV. Lines are Gaussians, 1 eV wide at half height, and there are no vibrations or excitations of a second electron. Everything is for 528 to 548 eV. The edge is where the cross-section first reaches 0.25 Mb, the mean energy is weighted by it, and a peak is a maximum that stands out by 3% of the highest. An initial-state shift is the depth of r²SCAN's 1s level with no hole, less the mean in the perfect cell. For that, the levels of the half of the atoms that lie furthest from the defect are aligned with the perfect cell's. The O is the hydroxyl's, or at a vacancy the one within 4 Å whose level the vacancy changes most, up or down. It's compared with the O at the same site of the perfect film. A film's spectrum would be the mean over all its O. The initial-state shifts aren't corrected for the charged defect's periodic images or background. In, Ga and Zn count as bonded to O within 2.65, 2.35 and 2.5 Å, and to H within 2.45, 2.2 and 2.25, and H to O within 1.3. At three sites in r²SCAN with a whole hole, a 3×3×3 mesh in place of the four k-points changed the cross-section by 1% on average, and moved the edge and peaks by at most 0.1 eV, though a faint peak can come or go. No larger cell was tried, and no second code has repeated a spectrum. Six measured peaks of crystalline β-Ga₂O₃, In₂O₃ and Mg(OH)₂ were compared with our nearest ones. On the scale that we had fixed beforehand, from the highest peaks of ZnO and MgO, r²SCAN's with a whole hole were 1.0 eV off on average, or 30% of the peaks' spacing, which misses our bar of 15%. That matched different peaks of MgO, so after seeing the spectra we set the scale here on ZnO alone. On it the miss is 0.5 eV (15%) with a whole hole in either functional, which is no fresh test. Half a hole does as well on the oxides, but gives no separate first peak in the hydroxide. The heights weren't checked, and we found no measured spectrum of a film like these or of a defect."], "members": [{"note": "Its form leaves a lasting rearrangement of the film. Its form relaxes to another structure in HSE06.", "r²SCAN, whole hole": 0.1, "r²SCAN, half a hole": -0.06, "LAK, whole hole": 0.08}, {"note": "Its form leaves a lasting rearrangement of the film.", "r²SCAN, whole hole": 0.18, "r²SCAN, half a hole": 0.1, "LAK, whole hole": 0.18}, {"member": "cell 1, site 159, O 105 (In2Ga2)", "r²SCAN, half a hole": -0.26, "LAK, whole hole": -0.17}, {"r²SCAN, whole hole": 0.07, "r²SCAN, half a hole": 0.07, "LAK, whole hole": 0.03}, {"r²SCAN, half a hole": -0.41, "LAK, whole hole": -0.49}, {"member": "cell 2, site 104, O 89 (In2Ga2)", "r²SCAN, whole hole": 0.04, "r²SCAN, half a hole": 0.05, "LAK, whole hole": 0.04}, {"r²SCAN, half a hole": -0.61, "LAK, whole hole": -0.51}, {"member": "cell 2, site 149, O 84 (In2Ga)", "r²SCAN, whole hole": 0.03, "r²SCAN, half a hole": -0.15, "LAK, whole hole": 0.0}, {"note": "Its form lies over another that a wider search found at its site.", "r²SCAN, whole hole": 0.19, "r²SCAN, half a hole": 0.15}, {"note": "Its form lies over another that a wider search found at its site.", "r²SCAN, whole hole": -0.95, "r²SCAN, half a hole": -1.04, "LAK, whole hole": -0.96}, {"member": "cell 3, site 124, O 167 (In3Ga)", "r²SCAN, whole hole": -0.13, "r²SCAN, half a hole": -0.17}, {"r²SCAN, whole hole": -0.32, "r²SCAN, half a hole": -0.5}, {"member": "cell 3, site 81, O 73 (InGa2)", "note": "Its form lies over another that a wider search found at its site. Its form relaxes to another structure in HSE06."}, {"member": "cell 3, site 81, from a later search, O 104 (In3Ga)", "note": "Its form leaves a lasting rearrangement of the film.", "r²SCAN, whole hole": -0.08, "r²SCAN, half a hole": -0.22, "LAK, whole hole": -0.08}, {"note": "Its form leaves a lasting rearrangement of the film."}, {"member": "cell 4, site 80, O 107 (In3Ga)", "LAK, whole hole": -0.28}, {"member": "cell 4, site 85, O 89 (In2Ga)", "r²SCAN, whole hole": -0.15, "r²SCAN, half a hole": -0.23}, {"member": "cell 4, site 86, O 79 (In2Ga2)", "note": "Its form lies over another that a wider search found at its site.", "r²SCAN, whole hole": 0.24, "r²SCAN, half a hole": 0.23, "LAK, whole hole": 0.26}, {"r²SCAN, whole hole": -0.1, "r²SCAN, half a hole": -0.18, "LAK, whole hole": -0.13}, {"member": "cell 5, site 131, O 84 (In4)", "note": "Its form lies over another that a wider search found at its site.", "r²SCAN, whole hole": -0.65, "r²SCAN, half a hole": -0.76, "LAK, whole hole": -0.67}, {"note": "Its form leaves a lasting rearrangement of the film.", "r²SCAN, whole hole": 0.1, "r²SCAN, half a hole": 0.04, "LAK, whole hole": 0.07}, {"note": "Its form lies over another that a wider search found at its site."}, {"note": "Its form lies over another that a wider search found at its site.", "r²SCAN, whole hole": -0.1, "r²SCAN, half a hole": -0.08}, {"member": "cell 6, site 120, O 119 (In3)", "LAK, whole hole": -0.38}, {"note": "Its form leaves a lasting rearrangement of the film.", "r²SCAN, half a hole": 0.4}, {"r²SCAN, whole hole": 0.04, "r²SCAN, half a hole": 0.01, "LAK, whole hole": 0.01}, {"note": "Its form leaves a lasting rearrangement of the film. Its form lies over another that a wider search found at its site.", "r²SCAN, whole hole": -0.15, "r²SCAN, half a hole": -0.15, "LAK, whole hole": -0.13}, {"member": "cell 7, site 147, O 84 (In2Ga)", "note": "Its form leaves a lasting rearrangement of the film. Its form lies over another that a wider search found at its site.", "r²SCAN, whole hole": 0.09, "r²SCAN, half a hole": 0.07, "LAK, whole hole": 0.08}, {"member": "cell 7, site 147, from a later search, O 156 (In2Ga2)", "r²SCAN, whole hole": -0.81, "r²SCAN, half a hole": -0.83, "LAK, whole hole": -0.83}, {"member": "cell 7, site 161, O 171 (In3)", "r²SCAN, half a hole": 0.32, "LAK, whole hole": 0.4}, {"note": "Its form leaves a lasting rearrangement of the film.", "r²SCAN, whole hole": 0.04, "r²SCAN, half a hole": 0.0, "LAK, whole hole": -0.01}, {"member": "cell 8, site 142, O 82 (In2Ga)", "note": "Its form leaves a lasting rearrangement of the film.", "r²SCAN, whole hole": -0.06, "LAK, whole hole": -0.08}, {"note": "Its form leaves a lasting rearrangement of the film.", "r²SCAN, whole hole": -0.51, "LAK, whole hole": -0.52}, {"member": "cell 8, site 99, O 122 (In3Ga)", "note": "Its form leaves a lasting rearrangement of the film.", "r²SCAN, whole hole": -0.13, "r²SCAN, half a hole": -0.02, "LAK, whole hole": -0.1}]}, {"quantity": "the edge of the most changed O within 4 Å at charge 0, in eV", "methods_and_checks": ["Plane-wave PAW DFT in VASP 6.6.1, with the potentials In_d, Ga_d_GW, Zn, O and H, at 450 eV, in a periodic amorphous cell of about 72 metal atoms, made self-consistent at the one k-point (¼, ¼, ¼). Each run begins with a rough one in PBEsol, which in a charged cell gives a BRMIX warning, as it starts from neutral atoms. Every run is a single point at a structure that r²SCAN relaxed in our DFT code, in a cell that a learned potential had quenched. A defect's structure is a minimum from a search about one site. It needn't be the lowest there, nor its charge the stable one. Its O are matched to the perfect film's by the least movement, which also names any vacant site, and a distance from the defect is from the nearest of that site and its H. The O K edge is the absorption of X-rays by one O's 1s electron, in the dipole approximation, as the mean of three polarisations. The cell is made self-consistent, without spin, with a whole 1s electron or half of one taken from that O and from the cell, in the meta-GGA r²SCAN or LAK. With that density held, the empty levels are found at four special k-points. A line's energy is its level, plus the cost in total energy of the whole hole in the same functional, plus one constant for each method, which puts crystalline ZnO's highest peak at 537.6 eV, the median of seven published spectra, which span 1.1 eV. Lines are Gaussians, 1 eV wide at half height, and there are no vibrations or excitations of a second electron. Everything is for 528 to 548 eV. The edge is where the cross-section first reaches 0.25 Mb, the mean energy is weighted by it, and a peak is a maximum that stands out by 3% of the highest. An initial-state shift is the depth of r²SCAN's 1s level with no hole, less the mean in the perfect cell. For that, the levels of the half of the atoms that lie furthest from the defect are aligned with the perfect cell's. The O is the hydroxyl's, or at a vacancy the one within 4 Å whose level the vacancy changes most, up or down. It's compared with the O at the same site of the perfect film. A film's spectrum would be the mean over all its O. In, Ga and Zn count as bonded to O within 2.65, 2.35 and 2.5 Å, and to H within 2.45, 2.2 and 2.25, and H to O within 1.3. At three sites in r²SCAN with a whole hole, a 3×3×3 mesh in place of the four k-points changed the cross-section by 1% on average, and moved the edge and peaks by at most 0.1 eV, though a faint peak can come or go. No larger cell was tried, and no second code has repeated a spectrum. Six measured peaks of crystalline β-Ga₂O₃, In₂O₃ and Mg(OH)₂ were compared with our nearest ones. On the scale that we had fixed beforehand, from the highest peaks of ZnO and MgO, r²SCAN's with a whole hole were 1.0 eV off on average, or 30% of the peaks' spacing, which misses our bar of 15%. That matched different peaks of MgO, so after seeing the spectra we set the scale here on ZnO alone. On it the miss is 0.5 eV (15%) with a whole hole in either functional, which is no fresh test. Half a hole does as well on the oxides, but gives no separate first peak in the hydroxide. The heights weren't checked, and we found no measured spectrum of a film like these or of a defect."], "members": [{"note": "Its form leaves a lasting rearrangement of the film."}, {"member": "cell 1, site 159, O 154 (Ga2)", "note": "Its form is shallow in r²SCAN, and may ionise in a larger cell.", "r²SCAN, half a hole": 531.85}, {"note": "Its form leaves a lasting rearrangement of the film."}, {"member": "cell 2, site 104, O 88 (InGa2)"}, {"member": "cell 2, site 149, O 161 (In3)", "note": "Its form is shallow in r²SCAN, and may ionise in a larger cell.", "r²SCAN, half a hole": 531.04, "LAK, whole hole": 531.17}, {"member": "cell 3, site 124, O 111 (In2Ga)", "note": "Its form is shallow in r²SCAN, and may ionise in a larger cell.", "r²SCAN, whole hole": 530.94}, {"member": "cell 3, site 81, O 87 (In3Ga)", "note": "Its form leaves a lasting rearrangement of the film.", "r²SCAN, whole hole": 531.6, "r²SCAN, half a hole": 531.4}, {"note": "Its form is shallow in r²SCAN, and may ionise in a larger cell. Its form relaxes to another structure in HSE06.", "r²SCAN, half a hole": 531.61, "LAK, whole hole": 531.47}, {"member": "cell 4, site 80, O 78 (In2Ga)"}, {"member": "cell 4, site 85, O 89 (In2Ga2)"}, {"note": "Its form relaxes to another structure in HSE06."}, {"note": "Its form is shallow in r²SCAN, and may ionise in a larger cell.", "r²SCAN, whole hole": 532.32, "LAK, whole hole": 532.24}, {"note": "Its form leaves a lasting rearrangement of the film.", "r²SCAN, whole hole": 532.77, "r²SCAN, half a hole": 532.81, "LAK, whole hole": 532.77}, {"member": "cell 6, site 120, O 165 (In3Ga)", "note": "Its form is shallow in r²SCAN, and may ionise in a larger cell.", "r²SCAN, whole hole": 531.37, "r²SCAN, half a hole": 531.03, "LAK, whole hole": 531.3}, {"r²SCAN, whole hole": 531.16, "r²SCAN, half a hole": 530.98, "LAK, whole hole": 531.14}, {"member": "cell 6, site 78, O 97 (In3)"}, {"note": "Its form is shallow in r²SCAN, and may ionise in a larger cell.", "r²SCAN, half a hole": 531.34, "LAK, whole hole": 531.52}, {"member": "cell 7, site 147, O 78 (In2Ga)", "r²SCAN, whole hole": 531.04, "r²SCAN, half a hole": 530.82}, {"member": "cell 7, site 161, O 171 (In4)", "r²SCAN, half a hole": 530.86, "LAK, whole hole": 531.02}, {"note": "Its form is shallow in r²SCAN, and may ionise in a larger cell.", "r²SCAN, whole hole": 531.2, "r²SCAN, half a hole": 531.07}, {"member": "cell 8, site 142, O 93 (In4)", "r²SCAN, whole hole": 531.34, "r²SCAN, half a hole": 531.2, "LAK, whole hole": 531.27}, {"r²SCAN, whole hole": 531.35, "r²SCAN, half a hole": 531.27, "LAK, whole hole": 531.28}, {"member": "cell 8, site 99, O 119 (In3Ga)", "note": "Its form leaves a lasting rearrangement of the film.", "r²SCAN, half a hole": 531.36}]}, {"quantity": "the mean energy of the most changed O within 4 Å at charge 0, in eV", "methods_and_checks": ["Plane-wave PAW DFT in VASP 6.6.1, with the potentials In_d, Ga_d_GW, Zn, O and H, at 450 eV, in a periodic amorphous cell of about 72 metal atoms, made self-consistent at the one k-point (¼, ¼, ¼). Each run begins with a rough one in PBEsol, which in a charged cell gives a BRMIX warning, as it starts from neutral atoms. Every run is a single point at a structure that r²SCAN relaxed in our DFT code, in a cell that a learned potential had quenched. A defect's structure is a minimum from a search about one site. It needn't be the lowest there, nor its charge the stable one. Its O are matched to the perfect film's by the least movement, which also names any vacant site, and a distance from the defect is from the nearest of that site and its H. The O K edge is the absorption of X-rays by one O's 1s electron, in the dipole approximation, as the mean of three polarisations. The cell is made self-consistent, without spin, with a whole 1s electron or half of one taken from that O and from the cell, in the meta-GGA r²SCAN or LAK. With that density held, the empty levels are found at four special k-points. A line's energy is its level, plus the cost in total energy of the whole hole in the same functional, plus one constant for each method, which puts crystalline ZnO's highest peak at 537.6 eV, the median of seven published spectra, which span 1.1 eV. Lines are Gaussians, 1 eV wide at half height, and there are no vibrations or excitations of a second electron. Everything is for 528 to 548 eV. The edge is where the cross-section first reaches 0.25 Mb, the mean energy is weighted by it, and a peak is a maximum that stands out by 3% of the highest. An initial-state shift is the depth of r²SCAN's 1s level with no hole, less the mean in the perfect cell. For that, the levels of the half of the atoms that lie furthest from the defect are aligned with the perfect cell's. The O is the hydroxyl's, or at a vacancy the one within 4 Å whose level the vacancy changes most, up or down. It's compared with the O at the same site of the perfect film. A film's spectrum would be the mean over all its O. In, Ga and Zn count as bonded to O within 2.65, 2.35 and 2.5 Å, and to H within 2.45, 2.2 and 2.25, and H to O within 1.3. At three sites in r²SCAN with a whole hole, a 3×3×3 mesh in place of the four k-points changed the cross-section by 1% on average, and moved the edge and peaks by at most 0.1 eV, though a faint peak can come or go. No larger cell was tried, and no second code has repeated a spectrum. Six measured peaks of crystalline β-Ga₂O₃, In₂O₃ and Mg(OH)₂ were compared with our nearest ones. On the scale that we had fixed beforehand, from the highest peaks of ZnO and MgO, r²SCAN's with a whole hole were 1.0 eV off on average, or 30% of the peaks' spacing, which misses our bar of 15%. That matched different peaks of MgO, so after seeing the spectra we set the scale here on ZnO alone. On it the miss is 0.5 eV (15%) with a whole hole in either functional, which is no fresh test. Half a hole does as well on the oxides, but gives no separate first peak in the hydroxide. The heights weren't checked, and we found no measured spectrum of a film like these or of a defect."], "members": [{"note": "Its form leaves a lasting rearrangement of the film.", "r²SCAN, whole hole": 538.5, "r²SCAN, half a hole": 538.64, "LAK, whole hole": 538.47}, {"member": "cell 1, site 159, O 154 (Ga2)", "note": "Its form is shallow in r²SCAN, and may ionise in a larger cell.", "r²SCAN, whole hole": 538.58, "r²SCAN, half a hole": 538.87, "LAK, whole hole": 538.54}, {"note": "Its form leaves a lasting rearrangement of the film.", "r²SCAN, half a hole": 539.02, "LAK, whole hole": 538.76}, {"r²SCAN, whole hole": 538.66, "r²SCAN, half a hole": 538.85, "LAK, whole hole": 538.66}, {"member": "cell 2, site 104, O 88 (InGa2)", "r²SCAN, whole hole": 538.72, "r²SCAN, half a hole": 538.92, "LAK, whole hole": 538.73}, {"r²SCAN, whole hole": 538.86, "r²SCAN, half a hole": 539.12, "LAK, whole hole": 538.86}, {"member": "cell 2, site 149, O 161 (In3)", "note": "Its form is shallow in r²SCAN, and may ionise in a larger cell.", "r²SCAN, half a hole": 538.2, "LAK, whole hole": 538.24}, {"member": "cell 3, site 124, O 111 (In2Ga)", "note": "Its form is shallow in r²SCAN, and may ionise in a larger cell.", "r²SCAN, whole hole": 538.19, "LAK, whole hole": 538.2}, {"r²SCAN, whole hole": 538.8, "r²SCAN, half a hole": 538.99, "LAK, whole hole": 538.8}, {"member": "cell 3, site 81, O 87 (In3Ga)", "note": "Its form leaves a lasting rearrangement of the film.", "r²SCAN, half a hole": 538.49, "LAK, whole hole": 538.41}, {"note": "Its form is shallow in r²SCAN, and may ionise in a larger cell. Its form relaxes to another structure in HSE06.", "r²SCAN, whole hole": 538.41, "r²SCAN, half a hole": 538.63, "LAK, whole hole": 538.4}, {"member": "cell 4, site 80, O 78 (In2Ga)", "r²SCAN, whole hole": 538.58}, {"member": "cell 4, site 85, O 89 (In2Ga2)", "r²SCAN, whole hole": 538.59, "r²SCAN, half a hole": 538.72, "LAK, whole hole": 538.59}, {"note": "Its form relaxes to another structure in HSE06.", "r²SCAN, whole hole": 538.3, "r²SCAN, half a hole": 538.32}, {"r²SCAN, whole hole": 538.35}, {"note": "Its form is shallow in r²SCAN, and may ionise in a larger cell.", "r²SCAN, whole hole": 538.8, "r²SCAN, half a hole": 539.05, "LAK, whole hole": 538.78}, {"r²SCAN, half a hole": 538.58}, {"note": "Its form leaves a lasting rearrangement of the film.", "r²SCAN, whole hole": 538.65, "r²SCAN, half a hole": 539.09, "LAK, whole hole": 538.63}, {"r²SCAN, whole hole": 538.15, "r²SCAN, half a hole": 538.27, "LAK, whole hole": 538.11}, {"member": "cell 6, site 120, O 165 (In3Ga)", "note": "Its form is shallow in r²SCAN, and may ionise in a larger cell.", "r²SCAN, whole hole": 538.17, "r²SCAN, half a hole": 538.15, "LAK, whole hole": 538.12}, {"r²SCAN, whole hole": 538.17, "r²SCAN, half a hole": 538.27, "LAK, whole hole": 538.17}, {"member": "cell 6, site 78, O 97 (In3)", "r²SCAN, whole hole": 538.16, "r²SCAN, half a hole": 538.11, "LAK, whole hole": 538.13}, {"note": "Its form is shallow in r²SCAN, and may ionise in a larger cell.", "r²SCAN, whole hole": 538.58, "r²SCAN, half a hole": 538.76, "LAK, whole hole": 538.59}, {"member": "cell 7, site 147, O 78 (In2Ga)", "r²SCAN, whole hole": 538.67, "r²SCAN, half a hole": 538.77, "LAK, whole hole": 538.64}, {"member": "cell 7, site 161, O 171 (In4)", "r²SCAN, whole hole": 537.68, "r²SCAN, half a hole": 537.61, "LAK, whole hole": 537.65}, {"note": "Its form is shallow in r²SCAN, and may ionise in a larger cell.", "r²SCAN, whole hole": 538.41, "r²SCAN, half a hole": 538.35, "LAK, whole hole": 538.41}, {"member": "cell 8, site 142, O 93 (In4)", "r²SCAN, whole hole": 537.79, "r²SCAN, half a hole": 537.7, "LAK, whole hole": 537.75}, {"r²SCAN, whole hole": 538.54, "r²SCAN, half a hole": 538.68}, {"member": "cell 8, site 99, O 119 (In3Ga)", "note": "Its form leaves a lasting rearrangement of the film.", "r²SCAN, half a hole": 538.62, "LAK, whole hole": 538.41}]}, {"quantity": "the change from the perfect film in the edge of the most changed O within 4 Å at charge 0, in eV", "methods_and_checks": ["Plane-wave PAW DFT in VASP 6.6.1, with the potentials In_d, Ga_d_GW, Zn, O and H, at 450 eV, in a periodic amorphous cell of about 72 metal atoms, made self-consistent at the one k-point (¼, ¼, ¼). Each run begins with a rough one in PBEsol, which in a charged cell gives a BRMIX warning, as it starts from neutral atoms. Every run is a single point at a structure that r²SCAN relaxed in our DFT code, in a cell that a learned potential had quenched. A defect's structure is a minimum from a search about one site. It needn't be the lowest there, nor its charge the stable one. Its O are matched to the perfect film's by the least movement, which also names any vacant site, and a distance from the defect is from the nearest of that site and its H. The O K edge is the absorption of X-rays by one O's 1s electron, in the dipole approximation, as the mean of three polarisations. The cell is made self-consistent, without spin, with a whole 1s electron or half of one taken from that O and from the cell, in the meta-GGA r²SCAN or LAK. With that density held, the empty levels are found at four special k-points. A line's energy is its level, plus the cost in total energy of the whole hole in the same functional, plus one constant for each method, which puts crystalline ZnO's highest peak at 537.6 eV, the median of seven published spectra, which span 1.1 eV. Lines are Gaussians, 1 eV wide at half height, and there are no vibrations or excitations of a second electron. Everything is for 528 to 548 eV. The edge is where the cross-section first reaches 0.25 Mb, the mean energy is weighted by it, and a peak is a maximum that stands out by 3% of the highest. An initial-state shift is the depth of r²SCAN's 1s level with no hole, less the mean in the perfect cell. For that, the levels of the half of the atoms that lie furthest from the defect are aligned with the perfect cell's. The O is the hydroxyl's, or at a vacancy the one within 4 Å whose level the vacancy changes most, up or down. It's compared with the O at the same site of the perfect film. A film's spectrum would be the mean over all its O. In, Ga and Zn count as bonded to O within 2.65, 2.35 and 2.5 Å, and to H within 2.45, 2.2 and 2.25, and H to O within 1.3. At three sites in r²SCAN with a whole hole, a 3×3×3 mesh in place of the four k-points changed the cross-section by 1% on average, and moved the edge and peaks by at most 0.1 eV, though a faint peak can come or go. No larger cell was tried, and no second code has repeated a spectrum. Six measured peaks of crystalline β-Ga₂O₃, In₂O₃ and Mg(OH)₂ were compared with our nearest ones. On the scale that we had fixed beforehand, from the highest peaks of ZnO and MgO, r²SCAN's with a whole hole were 1.0 eV off on average, or 30% of the peaks' spacing, which misses our bar of 15%. That matched different peaks of MgO, so after seeing the spectra we set the scale here on ZnO alone. On it the miss is 0.5 eV (15%) with a whole hole in either functional, which is no fresh test. Half a hole does as well on the oxides, but gives no separate first peak in the hydroxide. The heights weren't checked, and we found no measured spectrum of a film like these or of a defect."], "members": [{"note": "Its form leaves a lasting rearrangement of the film.", "r²SCAN, whole hole": 0.38, "LAK, whole hole": 0.41}, {"member": "cell 1, site 159, O 154 (Ga2)", "note": "Its form is shallow in r²SCAN, and may ionise in a larger cell.", "r²SCAN, whole hole": -0.75, "r²SCAN, half a hole": -0.68, "LAK, whole hole": -0.76}, {"note": "Its form leaves a lasting rearrangement of the film."}, {"r²SCAN, whole hole": -0.17, "r²SCAN, half a hole": -0.3, "LAK, whole hole": -0.19}, {"member": "cell 2, site 104, O 88 (InGa2)", "r²SCAN, whole hole": -0.29, "LAK, whole hole": -0.32}, {"r²SCAN, whole hole": -0.25, "r²SCAN, half a hole": -0.32, "LAK, whole hole": -0.25}, {"member": "cell 2, site 149, O 161 (In3)", "note": "Its form is shallow in r²SCAN, and may ionise in a larger cell.", "r²SCAN, whole hole": -0.01, "r²SCAN, half a hole": -0.07, "LAK, whole hole": -0.02}, {"member": "cell 3, site 124, O 111 (In2Ga)", "note": "Its form is shallow in r²SCAN, and may ionise in a larger cell.", "r²SCAN, whole hole": -0.53, "r²SCAN, half a hole": -0.72}, {"r²SCAN, whole hole": -0.49, "r²SCAN, half a hole": -0.86}, {"member": "cell 3, site 81, O 87 (In3Ga)", "note": "Its form leaves a lasting rearrangement of the film.", "r²SCAN, whole hole": -0.52, "r²SCAN, half a hole": -0.55, "LAK, whole hole": -0.55}, {"note": "Its form is shallow in r²SCAN, and may ionise in a larger cell. Its form relaxes to another structure in HSE06.", "r²SCAN, half a hole": -0.24}, {"member": "cell 4, site 80, O 78 (In2Ga)", "r²SCAN, whole hole": -0.48, "r²SCAN, half a hole": -0.71}, {"member": "cell 4, site 85, O 89 (In2Ga2)", "r²SCAN, whole hole": 0.01, "LAK, whole hole": -0.03}, {"note": "Its form relaxes to another structure in HSE06.", "r²SCAN, whole hole": -0.29, "r²SCAN, half a hole": -0.41}, {"r²SCAN, whole hole": -0.2, "r²SCAN, half a hole": -0.29, "LAK, whole hole": -0.19}, {"note": "Its form is shallow in r²SCAN, and may ionise in a larger cell.", "r²SCAN, whole hole": 0.48, "r²SCAN, half a hole": 0.53}, {"r²SCAN, half a hole": -0.28, "LAK, whole hole": -0.15}, {"note": "Its form leaves a lasting rearrangement of the film.", "r²SCAN, whole hole": 0.51, "r²SCAN, half a hole": 0.5, "LAK, whole hole": 0.55}, {"r²SCAN, whole hole": 0.53, "LAK, whole hole": 0.6}, {"member": "cell 6, site 120, O 165 (In3Ga)", "note": "Its form is shallow in r²SCAN, and may ionise in a larger cell.", "r²SCAN, whole hole": -0.5, "r²SCAN, half a hole": -0.75, "LAK, whole hole": -0.53}, {"LAK, whole hole": -0.4}, {"member": "cell 6, site 78, O 97 (In3)", "r²SCAN, whole hole": 0.06, "LAK, whole hole": 0.06}, {"note": "Its form is shallow in r²SCAN, and may ionise in a larger cell.", "r²SCAN, whole hole": -0.81, "r²SCAN, half a hole": -0.89, "LAK, whole hole": -0.86}, {"member": "cell 7, site 147, O 78 (In2Ga)", "r²SCAN, half a hole": -0.4, "LAK, whole hole": -0.28}, {"member": "cell 7, site 161, O 171 (In4)", "r²SCAN, whole hole": -0.32, "r²SCAN, half a hole": -0.38}, {"note": "Its form is shallow in r²SCAN, and may ionise in a larger cell.", "r²SCAN, whole hole": -0.42, "r²SCAN, half a hole": -0.44, "LAK, whole hole": -0.48}, {"member": "cell 8, site 142, O 93 (In4)", "r²SCAN, whole hole": -0.17, "r²SCAN, half a hole": -0.22}, {"r²SCAN, half a hole": -0.48, "LAK, whole hole": -0.49}, {"member": "cell 8, site 99, O 119 (In3Ga)", "note": "Its form leaves a lasting rearrangement of the film.", "r²SCAN, whole hole": -0.48, "r²SCAN, half a hole": -0.79, "LAK, whole hole": -0.5}]}, {"quantity": "the change from the perfect film in the mean energy of the most changed O within 4 Å at charge 0, in eV", "methods_and_checks": ["Plane-wave PAW DFT in VASP 6.6.1, with the potentials In_d, Ga_d_GW, Zn, O and H, at 450 eV, in a periodic amorphous cell of about 72 metal atoms, made self-consistent at the one k-point (¼, ¼, ¼). Each run begins with a rough one in PBEsol, which in a charged cell gives a BRMIX warning, as it starts from neutral atoms. Every run is a single point at a structure that r²SCAN relaxed in our DFT code, in a cell that a learned potential had quenched. A defect's structure is a minimum from a search about one site. It needn't be the lowest there, nor its charge the stable one. Its O are matched to the perfect film's by the least movement, which also names any vacant site, and a distance from the defect is from the nearest of that site and its H. The O K edge is the absorption of X-rays by one O's 1s electron, in the dipole approximation, as the mean of three polarisations. The cell is made self-consistent, without spin, with a whole 1s electron or half of one taken from that O and from the cell, in the meta-GGA r²SCAN or LAK. With that density held, the empty levels are found at four special k-points. A line's energy is its level, plus the cost in total energy of the whole hole in the same functional, plus one constant for each method, which puts crystalline ZnO's highest peak at 537.6 eV, the median of seven published spectra, which span 1.1 eV. Lines are Gaussians, 1 eV wide at half height, and there are no vibrations or excitations of a second electron. Everything is for 528 to 548 eV. The edge is where the cross-section first reaches 0.25 Mb, the mean energy is weighted by it, and a peak is a maximum that stands out by 3% of the highest. An initial-state shift is the depth of r²SCAN's 1s level with no hole, less the mean in the perfect cell. For that, the levels of the half of the atoms that lie furthest from the defect are aligned with the perfect cell's. The O is the hydroxyl's, or at a vacancy the one within 4 Å whose level the vacancy changes most, up or down. It's compared with the O at the same site of the perfect film. A film's spectrum would be the mean over all its O. In, Ga and Zn count as bonded to O within 2.65, 2.35 and 2.5 Å, and to H within 2.45, 2.2 and 2.25, and H to O within 1.3. At three sites in r²SCAN with a whole hole, a 3×3×3 mesh in place of the four k-points changed the cross-section by 1% on average, and moved the edge and peaks by at most 0.1 eV, though a faint peak can come or go. No larger cell was tried, and no second code has repeated a spectrum. Six measured peaks of crystalline β-Ga₂O₃, In₂O₃ and Mg(OH)₂ were compared with our nearest ones. On the scale that we had fixed beforehand, from the highest peaks of ZnO and MgO, r²SCAN's with a whole hole were 1.0 eV off on average, or 30% of the peaks' spacing, which misses our bar of 15%. That matched different peaks of MgO, so after seeing the spectra we set the scale here on ZnO alone. On it the miss is 0.5 eV (15%) with a whole hole in either functional, which is no fresh test. Half a hole does as well on the oxides, but gives no separate first peak in the hydroxide. The heights weren't checked, and we found no measured spectrum of a film like these or of a defect."], "members": [{"note": "Its form leaves a lasting rearrangement of the film.", "r²SCAN, whole hole": -0.29, "r²SCAN, half a hole": -0.29}, {"member": "cell 1, site 159, O 154 (Ga2)", "note": "Its form is shallow in r²SCAN, and may ionise in a larger cell.", "r²SCAN, whole hole": 0.05, "r²SCAN, half a hole": -0.03, "LAK, whole hole": 0.04}, {"note": "Its form leaves a lasting rearrangement of the film.", "r²SCAN, whole hole": 0.06, "r²SCAN, half a hole": -0.05, "LAK, whole hole": 0.05}, {"r²SCAN, whole hole": -0.3, "LAK, whole hole": -0.33}, {"member": "cell 2, site 104, O 88 (InGa2)", "r²SCAN, whole hole": -0.19, "LAK, whole hole": -0.2}, {"r²SCAN, whole hole": -0.18, "r²SCAN, half a hole": -0.26, "LAK, whole hole": -0.19}, {"member": "cell 2, site 149, O 161 (In3)", "note": "Its form is shallow in r²SCAN, and may ionise in a larger cell.", "r²SCAN, whole hole": 0.02, "r²SCAN, half a hole": -0.02, "LAK, whole hole": 0.02}, {"member": "cell 3, site 124, O 111 (In2Ga)", "note": "Its form is shallow in r²SCAN, and may ionise in a larger cell.", "r²SCAN, whole hole": -0.08, "r²SCAN, half a hole": -0.28, "LAK, whole hole": -0.08}, {"r²SCAN, whole hole": -0.29, "r²SCAN, half a hole": -0.49, "LAK, whole hole": -0.29}, {"member": "cell 3, site 81, O 87 (In3Ga)", "note": "Its form leaves a lasting rearrangement of the film.", "r²SCAN, whole hole": 0.19, "r²SCAN, half a hole": -0.01, "LAK, whole hole": 0.19}, {"note": "Its form is shallow in r²SCAN, and may ionise in a larger cell. Its form relaxes to another structure in HSE06.", "r²SCAN, whole hole": -0.24, "LAK, whole hole": -0.26}, {"member": "cell 4, site 80, O 78 (In2Ga)", "r²SCAN, whole hole": 0.06, "r²SCAN, half a hole": -0.04, "LAK, whole hole": 0.07}, {"member": "cell 4, site 85, O 89 (In2Ga2)", "r²SCAN, whole hole": 0.2, "LAK, whole hole": 0.19}, {"note": "Its form relaxes to another structure in HSE06.", "r²SCAN, whole hole": -0.18, "r²SCAN, half a hole": -0.3, "LAK, whole hole": -0.17}, {"r²SCAN, whole hole": -0.19, "r²SCAN, half a hole": -0.3, "LAK, whole hole": -0.19}, {"note": "Its form is shallow in r²SCAN, and may ionise in a larger cell.", "r²SCAN, whole hole": 0.19, "r²SCAN, half a hole": 0.24, "LAK, whole hole": 0.17}, {"r²SCAN, whole hole": 0.02, "r²SCAN, half a hole": -0.04, "LAK, whole hole": 0.02}, {"note": "Its form leaves a lasting rearrangement of the film.", "r²SCAN, whole hole": -0.09, "r²SCAN, half a hole": -0.06, "LAK, whole hole": -0.09}, {"r²SCAN, whole hole": -0.01, "r²SCAN, half a hole": 0.05, "LAK, whole hole": -0.02}, {"member": "cell 6, site 120, O 165 (In3Ga)", "note": "Its form is shallow in r²SCAN, and may ionise in a larger cell.", "r²SCAN, whole hole": -0.2, "LAK, whole hole": -0.2}, {"r²SCAN, whole hole": -0.01, "r²SCAN, half a hole": -0.13, "LAK, whole hole": -0.01}, {"member": "cell 6, site 78, O 97 (In3)", "r²SCAN, whole hole": -0.06, "LAK, whole hole": -0.07}, {"note": "Its form is shallow in r²SCAN, and may ionise in a larger cell.", "r²SCAN, whole hole": -0.17, "r²SCAN, half a hole": -0.3, "LAK, whole hole": -0.17}, {"member": "cell 7, site 147, O 78 (In2Ga)", "r²SCAN, whole hole": 0.07, "r²SCAN, half a hole": -0.02, "LAK, whole hole": 0.08}, {"member": "cell 7, site 161, O 171 (In4)", "r²SCAN, whole hole": -0.1, "r²SCAN, half a hole": -0.24, "LAK, whole hole": -0.1}, {"note": "Its form is shallow in r²SCAN, and may ionise in a larger cell.", "r²SCAN, whole hole": -0.2}, {"member": "cell 8, site 142, O 93 (In4)", "r²SCAN, whole hole": -0.33, "r²SCAN, half a hole": -0.4, "LAK, whole hole": -0.32}, {"r²SCAN, half a hole": -0.3}, {"member": "cell 8, site 99, O 119 (In3Ga)", "note": "Its form leaves a lasting rearrangement of the film.", "r²SCAN, whole hole": 0.13}]}]}